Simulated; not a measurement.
{"formula": "Rb3Mg2PuBr9", "space_group": "P-3m1", "property": "band gap", "method": {"name": "HSE06, without phonons or spin–orbit coupling", "program": "dft", "known_error": "We have no test on such magnets, and in our tests on four magnetic dioxides of actinides HSE06 missed the measured gap by 0.3 eV on average."}, "notes": ["HSE06 with spin–orbit coupling isn't set up here for magnets.", "Spin–orbit coupling, which is left out, splits a partly filled f shell, and may change this gap markedly.", "The remaining notes are on the crystal's structure and ground state.", "A partly filled 5f shell has several states in r²SCAN, and a calculation can end in one that is up to 0.1 eV per atom above the lowest, with another gap and another ranking of the magnetic orders. In our tests, r²SCAN's volumes for metals with moments on plutonium ran from 6% too small to 10% too large. In our tests, r²SCAN put plutonium's dihalides, Pu₂Cl₅ and Pu₂Br₅ 50 to 150 meV per atom below mixtures of the metal and the trihalide. That is doubtful, since a study of the phase diagram of Pu and PuCl₃ found no lower chloride (Los Alamos report LADC-5728).", "The ground state's moments on plutonium are the spins alone, without the orbital moments that spin–orbit coupling brings. The real moments on plutonium, and their order, may be quite different, and in many such metals they vanish.", "DFT can miss strong correlation in the 5f bands of plutonium, so the real states at the Fermi level may be quite different.", "Without a U, r²SCAN+rVV10 can turn an insulating oxide or halide with moments into a metal.", "r²SCAN+rVV10 can give a metal moments that are too large, or that the real one lacks, and can choose the wrong order."], "caution": "The crystal's structure or ground state is in some doubt; see the notes after the results.", "structure": {"cell": {"a": 7.709, "c": 9.573}, "sites": [["Rb", "1a", 0, 0, 0], ["Rb", "2d", "1/3", "2/3", 0.3191], ["Mg", "2d", "1/3", "2/3", 0.8452], ["Pu", "1b", 0, 0, 0.5], ["Br", "3e", 0.5, 0, 0], ["Br", "6i", 0.1744, 0.8256, 0.683]], "relaxed_in": "r²SCAN+rVV10", "starting_structure": "a calculated one from the Alexandria database"}, "values": {"band_gap_eV": 0.9, "gap_type": "direct", "valence_top_at": "Γ", "conduction_bottom_at": "Γ", "least_direct_gap_eV": 0.9, "band_gap_with_spin_orbit_eV": null}, "ground_state": {"method": "r²SCAN+rVV10", "program": "dft", "energy_above_hull_meV_per_atom": 53, "band_gap_eV": 0.0, "band_gap_with_spin_orbit_eV": 0.0, "magnetic_order": "ferromagnetic", "kind_of_order_is_decided_in_this_method": false}, "notes_on_the_results": {"notes": ["Both edges belong to the majority spin.", "The structure was relaxed as a metal's, since r²SCAN+rVV10 leaves it no gap.", "The remaining notes are on the crystal's structure and ground state.", "The magnetic order is undecided, since the lowest states are too close to rank with confidence.", "A distortion to a lower symmetry shifts atoms by up to 0.02 Å, which is averaged out in the structure that is given.", "Spin–orbit coupling takes the ground state's density of states at the Fermi level from 0.05 to 0.29 per eV per atom."]}, "run_times": {"this_property": ["HSE06 single point with band energies, 3 runs (15 atoms, 36 k-points, spin-polarised): from 6.4 min (bands at 4 k-points) to 9.2 min (bands at 5 k-points) on 32 vCPUs (Intel Xeon), summing to 23 min.", "PBEsol+U single point, 2 runs (15 atoms, 9 k-points, spin-polarised): 23 to 45 s each on 4 vCPUs (Intel Xeon).", "PBEsol+U search for the lowest filling of the orbitals (15 atoms, 9 k-points, spin-polarised, light settings): 32 s on 4 vCPUs (Intel Xeon).", "Together these used 12 vCPU-hours."]}}